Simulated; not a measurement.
{"formula": "Mg2TiO4", "space_group": "P4_122", "property": "point defect", "of": {"defect": "Cl on O's site", "site": ["O", "8d", 0.0266, 0.2627, 0.7523]}, "method": {"name": "HSE06 supercell at one k-point, with the atoms held where r²SCAN left them after a search in PBEsol, and corrected for its size", "program": "VASP 6.6.1, with our DFT code for the band gap and the permittivities, and pydefect 0.10.1 for the correction", "known_error": "Twenty donors' levels were 0.13 eV from measured ones on average, but the eight deeper than 0.1 eV were 0.3 off and the worst 1.2."}, "notes": ["Charges from +1 to −1 were calculated, in a supercell of 112 atoms whose images lie 11.9 Å apart. There, at one mean-value k-point, away from Γ, VASP relaxed nine defect structures with PBEsol, and then, with r²SCAN, the best at each charge that the defect held. A relaxation stops, often at its first step in the second functional, once it is predicted to gain under 4 meV more in the first or 8 meV in the second, and that gain is counted. One that runs out of steps may have up to 50 meV left. The size correction (after Kumagai and Oba) uses a static permittivity of 13.0 to 18.7 by axis. Of two sites it is on the one that is lowest at a charge of +1, by 0.17 eV in PBEsol. Its other charges were started only there, and on another site its levels may differ.", "Only the nearest neighbours are listed, so longer bonds may be left out.", "In such a compound of Ti, HSE06's gap may be too wide as well as too narrow, and the levels' depths err with it.", "The remaining notes are on the crystal's structure and ground state.", "In a wide-gap oxide of Ti, V, Nb, Ta, Mo or W, the gap in r²SCAN is typically 0 to 15% below the measured edge of absorption, by our tests."], "caution": "Some of these results are doubtful; see the notes after them.", "structure": {"cell": {"a": 5.978, "c": 8.396}, "sites": [["Mg", "4a", 0, 0.2485, 0], ["Mg", "4c", 0.2521, 0.2521, 0.375], ["Ti", "4b", 0.5, 0.2365, 0], ["O", "8d", 0.0266, 0.2627, 0.7523], ["O", "8d", 0.2607, 0.4831, 0.9834]], "relaxed_in": "r²SCAN", "starting_structure": "a calculated one from the Materials Cloud three-dimensional crystals database, as copied in the data set Massive Atomic Diversity"}, "values": {"host_band_gap_eV": 5.23, "stable_charges": [1, 0], "further_charges_may_be_stable": true, "transition_levels": [{"charges": "+1/0", "above_valence_band_eV": 4.18, "below_conduction_band_eV": 1.05}]}, "ground_state": {"method": "r²SCAN", "program": "our DFT code", "energy_above_hull_meV_per_atom": 5, "magnetic_order": "none"}, "notes_on_the_results": {"notes": ["VASP then ran HSE06 on three of the defect's structures and on the perfect cell, with the atoms held. Those are the states that were stable in r²SCAN or might become so, and the hybrid hasn't tested any other charge. The valence-band top is the perfect cell's highest level, moved by r²SCAN's step from its k-point to the true top, and the gap of 5.2 eV is HSE06's by our DFT code.", "As the Fermi level rises through the gap, the defect's charge goes from +1 to 0. (+1/0) lies 4.18 eV above the valence-band top and 1.05 eV below the conduction-band bottom. No negative state was found to be stable in the gap (but no starting structure put a second electron into the first one's distortion).", "Counting from the valence-band top, the study from r²SCAN's energies, in the same gap, has (+1/0) at 3.98 eV. That study's energy at a charge of 0 isn't plain r²SCAN's, whose self-interaction tends to spread a carrier. The trapped electron's energy is taken from its orbital, as calculated in the same structure without that carrier.", "At a charge of +1, it has 3 Mg at 2.38 to 2.42 Å and 1 Ti at 2.50 Å, where O had 1 Ti at 1.89 Å and 3 Mg at 1.98 to 2.09 Å, and lies 0.4 Å off the site, and one Mg atom has moved 0.8 Å away from the defect's site. At a charge of 0, with one unpaired electron and 81% of the atoms' spin on one Ti, it has 3 Mg at 2.39 to 2.42 Å and 1 Ti at 2.47 Å, where O had 1 Ti at 1.89 Å and 3 Mg at 1.98 to 2.09 Å, and lies 0.4 Å off the site, and one Mg atom has moved 0.8 Å away from the defect's site.", "With self-interaction taken out, the study in r²SCAN traps an electron 1.25 eV from the conduction-band bottom, at a charge of 0. Methods can differ by half an eV or more on such a carrier, even on one structure.", "At a charge of −1 the extra electrons spread widely from each of the search's usual starting structures that settled in PBEsol, whose conduction band lies too low. So four distorted starting structures were relaxed again at a k-point where that band lies 0.07 eV higher. None gave a settled structure with those electrons localised in the gap. A DX centre isn't ruled out."]}, "run_times": {"this_property": ["Our DFT code, r²SCAN single point (28 atoms, 36 k-points): 13 s on 4 vCPUs (AMD EPYC).", "Our DFT code, HSE06 single point (28 atoms, 32 k-points): 52 s on 16 vCPUs (AMD EPYC).", "Our DFT code, r²SCAN single point with band energies (28 atoms, 64 k-points, bands at 4 k-points): 22 s on 4 vCPUs (AMD EPYC).", "Our DFT code, r²SCAN DFPT Γ-point phonons, permittivity and Born charges with their ground state (28 atoms, 36 k-points, further k-points of its own for the field's response): 76 s on 16 vCPUs (AMD EPYC).", "pydefect, finite-size charge corrections, 12 runs: 2 to 3 s each on 4 vCPUs, summing to 30 s.", "Its runs, timed or not, include those on the perfect crystal, and the semilocal search for the defect's structures."]}}